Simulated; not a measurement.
{"formula": "Sb2O3", "space_group": "Pccn", "property": "spin–orbit splittings at the band edges", "method": {"name": "r²SCAN with spin–orbit coupling", "program": "dft", "known_error": "In our tests on 11 semiconductors with no atom heavier than tellurium, r²SCAN's split-off energies were typically 5% under the measured ones (in Carrier and Wei, arXiv:cond-mat/0403409), while its gaps are usually too narrow, and its spin splittings have had only one test against measurement (Sakano et al., arXiv:1205.3005)."}, "notes": ["The bands, and so the gap, were made self-consistent with spin–orbit coupling, with no atom moved.", "The crystal has an inversion, which with time reversal keeps every level twofold, so no band's spins are split.", "The remaining notes are on the crystal's structure and ground state.", "The gap in r²SCAN is typically 20 to 30% too narrow, by our tests."], "caution": "The crystal's structure or ground state is in some doubt; see the notes after the results.", "structure": {"cell": {"a": 5.029, "b": 12.519, "c": 5.438}, "sites": [["Sb", "8e", 0.0465, 0.1274, 0.1786], ["O", "4c", 0.25, 0.25, 0.5247], ["O", "8e", 0.152, 0.0592, 0.8567]], "relaxed_in": "r²SCAN", "starting_structure": "a measured one from the Crystallography Open Database"}, "values": {"r²SCAN_gap_without_the_coupling_eV": 2.66, "r²SCAN_gap_with_the_coupling_eV": 2.65, "valence_top_at": "Γ", "conduction_bottom_at": "Γ", "valence_spin_splitting_meV": 0, "valence_spin_splitting_coefficient_α_eV_Å": 0, "conduction_spin_splitting_meV": 0, "conduction_spin_splitting_coefficient_α_eV_Å": 0}, "measured": ["Measured: band gap 3.32 eV (powder, UV-Vis diffuse reflectance).", "Measured: optical gap 3.3 eV (orthorhombic)."], "ground_state": {"method": "r²SCAN", "program": "dft", "energy_above_hull_meV_per_atom": 0, "magnetic_order": "none"}, "notes_on_the_results": {"notes": ["Without the coupling, neither edge is a threefold level that lies clear of the other bands, so no split-off energy is given.", "The remaining notes are on the crystal's structure and ground state.", "The crystal's relaxation moved far from the starting structure."]}, "run_times": {"this_property": ["r²SCAN+SOC single point with band energies (20 atoms, 36 k-points, with a search for the band edges over many further k-points): 16 s on 16 vCPUs (AMD EPYC)."]}}